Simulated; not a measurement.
{"formula": "Tl3InSn3S8", "space_group": "R-3m", "property": "electric field gradients and quadrupole couplings", "method": {"name": "r²SCAN+rVV10", "program": "dft", "known_error": "In our tests on 74 crystals, 83 quadrupole couplings of various elements lay typically 10% from the measured ones, and within 25% four times in five, though small ones can be far off."}, "notes": ["The gradients are for atoms at rest. Vzz is the tensor's principal value of largest size. A coupling is the size of eQVzz/h, for the isotope's tabulated quadrupole moment Q (Stone, IAEA, INDC(NDS)-0833, 2021). A site's number counts its element's sites in the structure's order.", "Spin–orbit coupling is left out, which can move the gradients at and beside Tl, In and Sn. In our tests it moved some heavy elements' by next to nothing, and Bi's in Bi₂Se₃ by over half.", "We haven't compared a gradient at Tl with measurement, so the known error doesn't cover it."], "values": {"sites": {"Tl": {"Vzz_1e21_V_per_m2": -13.5, "asymmetry": 0.12}, "In": {"Vzz_1e21_V_per_m2": 0.78, "asymmetry": 0.0, "Vzz_axis": "along c", "isotope": "115In", "quadrupole_coupling_size_MHz": 14.5, "highest_NQR_line_MHz": 2.42}, "Sn": {"Vzz_1e21_V_per_m2": 3.13, "asymmetry": 0.35}, "S1": {"Vzz_1e21_V_per_m2": null}, "S2": {"Vzz_1e21_V_per_m2": -4.46, "asymmetry": 0.14, "isotope": "33S", "quadrupole_coupling_size_MHz": 7.48, "highest_NQR_line_MHz": 3.75}}}, "structure": {"cell": {"a": 7.601, "c": 22.556}, "sites": [["Tl", "9d", 0.5, 0, 0.5], ["In", "3a", 0, 0, 0], ["Sn", "9e", 0.5, 0, 0], ["S", "6c", 0, 0, 0.2663], ["S", "18h", 0.1661, 0.8339, 0.0656]], "relaxed_in": "r²SCAN+rVV10", "starting_structure": "a calculated one from the Alexandria database"}, "ground_state": {"method": "r²SCAN+rVV10", "program": "dft", "energy_above_hull_meV_per_atom": 49, "magnetic_order": "none"}, "notes_on_the_results": {"notes": ["In 10²¹ V/m², Vzz comes out as +0.07 (asymmetry 0.00) at S1. That isn't given as a value, since it changes much with the k-points.", "By Löwdin's projections, In's p orbital along the axis of Vzz holds 0.52 electrons, and the two across it 0.53 each on average. These counts move charge from anions to cations, so they compare only between sites with like neighbours, and to about 0.03 electron. In our tests an imbalance of under 0.2 electron followed the gradient poorly.", "At Tl, Sn and S2, a coarser mesh of k-points may change the gradient by up to a quarter, or by 0.04 × 10²¹ V/m² where it is small."]}, "run_times": {"this_property": ["r²SCAN+rVV10 single point with electric field gradients, 2 runs (15 atoms): 8 s (245 k-points) and 22 s (675 k-points) on 16 vCPUs.", "r²SCAN+rVV10 single point (15 atoms, 245 k-points): 24 s on 16 vCPUs (Intel Xeon).", "Together these used 14 vCPU-minutes."]}}